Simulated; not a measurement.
{"property": "adsorption energy beyond DFT", "adsorbate": "BCl3", "adsorbate_name": "boron trichloride", "adsorbate_formula": "BCl3", "surface": "TiN(111), with a full layer of NH in the places of the next N", "series": ["Adsorption of chlorinating gases on TiN(111), with a full layer of NH in the places of the next N, changing the gas", "Adsorption of compounds of B on TiN(111), with a full layer of NH in the places of the next N, changing the ligands", "Adsorption of the compounds MCl3 on TiN(111), with a full layer of NH in the places of the next N, changing the central atom M", "Adsorption of BCl3 on NHx-ended nitrides, changing the nitride", "Adsorption of BCl3 on TiN(111), changing how the surface is ended"], "definition": "The energy of the slab with one adsorbate, less those of the relaxed clean slab and the free adsorbate, so that a negative one means binding. It has no zero-point, thermal or spin–orbit term.", "slab": "The slab was cut from the bulk crystal, with 7 atomic layers, of which 4 are Ti. The lowest 3 are held at the bulk's places. A held layer of O covers its back. Its cell has 48 Ti, 48 N, 12 H and 12 O, and one adsorbate on one side, which is 1.08 per nm².", "structures": "A value beyond DFT is from single points on r²SCAN+rVV10's lattice and structures, and not at its own minimum. The structure with the adsorbate is the lowest found in which it stays whole, from poses that learned potentials proposed. Its B is bonded to 1 N of the surface. It accepts 6 hydrogen bonds. Within the slab 1 N–H bond opened and 1 N–H bond formed.", "methods": {"RPA": "Exact exchange and the RPA's correlation on PBEsol's orbitals, with PAW, cutoffs of 570 eV for the orbitals and 200 eV for the response, and the DFT code's own corrections for that cutoff and for the mesh. It takes the whole slab, without spin, in a cell 24 Å high, with a shifted 2×2 mesh, and the free adsorbate in a box. The slab has Fermi–Dirac smearing of 0.1 eV.", "the functionals": "Plane-wave PAW DFT, with a dipole correction and Gaussian smearing of 0.2 eV, extrapolated to none. r²SCAN+rVV10 relaxed the slabs at a cutoff of 570 eV with a shifted 2×2 mesh, and their energies are single points with a shifted 3×3 mesh. rev-vdW-DF2 and vdW-DF2 each relaxed the lowest structure and its references again, with no search of its own (so a looser form may be lower in it) and with the slab scaled to its own lattice, at 510 eV (570 for vdW-DF2). The free adsorbate is in a box, at Γ with 0.01 eV of smearing. The DFT code's cutoffs are the middle of a smooth edge, and its single points have its search for lower electronic states. The slab's runs have no spin."}, "known_errors": {"beyond DFT": "This sort of face and adsorbate is unchecked against measurements. In tests of convergence alone, a finer mesh or a higher response cutoff moved the RPA by 0.01 eV (1%) on average.", "the functionals": "This sort of face wasn't checked against measurements. On others r²SCAN+rVV10 mostly bound small adsorbates too strongly, with mean errors of 23% for atoms, radicals and CO on bare metals, 31% for other molecules there and 41% on bare conducting compounds. Against the RPA on its own structures, on Cu, Ru, Mo and TiN, r²SCAN+rVV10 bound molecules more strongly by 0.42 eV on average (44%, in 38 cases), and atoms and radicals by 0.45 eV (12%, in 17). rev-vdW-DF2 did so by 21% and 13%. In 70 random cases, two searches that were at least as thorough as this one differed by over 0.05 eV in five (by up to 1.2 eV, or about 50%), and in a sixth only one of them found a minimum with the molecule whole. So a lower structure is missed in a few per cent or more. In 25 cases, 1.3 to 2 times the area moved the energy by 0.02 eV on average (1%), and 0.19 at most. On ten metallic faces two more held layers moved CO's and O's energies by 0.06 eV on average (2%), and by 0.13 at most."}, "notes": ["The full, ordered layer is an idealised ending."], "adsorption_energy_eV": {"RPA": -1.01, "r²SCAN+rVV10": -1.26, "rev-vdW-DF2": -1.17, "vdW-DF2": -0.61}, "agreement": "All the methods agree on the sign.", "structure": {"about": "In Å, from the slab's nearest atom, with z along the outward normal.", "cell_ang": [[10.347, 0.0, 0.0], [-5.174, 8.961, 0.0], [0.0, 0.0, 31.0]], "adsorbate": ["B 0.02 -0.01 1.49", "Cl 1.74 -0.07 2.36", "Cl -0.91 -1.44 2.36", "Cl -0.75 1.55 2.39"], "nearest_atoms_of_the_slab": ["N 0.00 0.00 0.00", "H -1.97 1.82 0.69", "H 2.52 -1.39 0.79", "H -2.48 -1.53 0.79", "H -0.03 2.96 0.80", "H 2.53 1.37 0.80", "H -0.10 -2.90 0.80", "N -2.60 1.43 -0.04", "N 2.59 -1.49 -0.22", "N -0.04 3.01 -0.22", "N -2.62 -1.50 -0.22", "N 2.58 1.50 -0.21", "N -0.02 -3.00 -0.21", "H -3.28 0.97 0.57", "Ti 0.84 -1.47 -1.21", "Ti 0.83 1.49 -1.21", "Ti -1.70 -0.03 -1.25", "H 5.01 -0.01 0.81", "H -2.60 -4.46 0.82", "H -2.61 4.47 0.81"]}, "run_times": ["the RPA on PBEsol's orbitals, in the DFT code, 2 runs (4 to 124 atoms): 23 to 182 s each on one H100.", "the RPA on PBEsol's orbitals, in the DFT code (120 atoms): 162 s on one H200."]}